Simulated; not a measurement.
{"formula": "RhPd5Pt6", "space_group": "Immm", "property": "magnetic ground state among collinear orders", "method": {"name": "r²SCAN", "program": "dft", "known_error": "On metals with no moment on V to Ni or in an f shell in our tests, it told rightly whether a magnet has a net moment or is an antiferromagnet in 4 of 7, gave moments to 7 of 18 that have no magnetic order, and made weak magnets' moments several times too large. Its competing phases and elements may have used any of our builds. Put on one zero, their energies agreed within 0.13 meV per atom in nine of ten, but about one magnetic run in fifty ended in another state."}, "notes": ["The moments are spins alone, and a site's is that within a sphere whose radius is about 0.4 of its atom's shortest bond.", "A label such as Pd1 counts that element's sites, in the structure's order.", "The values with spin–orbit coupling rest on a further run, with no atom moved and the spins started along c. All the others leave it out.", "The magnetic orders were compared without spin–orbit coupling, which is strong on Rh, and can change which is lowest.", "r²SCAN can give a metal moments that are too large, or that the real one lacks, and can choose the wrong order."], "caution": "Some of these results are doubtful; see the notes after them.", "structure": {"cell": {"a": 3.896, "b": 7.903, "c": 11.721}, "sites": [["Rh", "2a", 0, 0, 0], ["Pd", "2d", 0.5, 0, 0.5], ["Pd", "4i", 0, 0, 0.3338], ["Pd", "4j", 0.5, 0, 0.1658], ["Pt", "4h", 0, 0.253, 0.5], ["Pt", "8l", 0, 0.2486, 0.1659]], "relaxed_in": "r²SCAN", "starting_structure": "a calculated one from the Alexandria database"}, "values": {"magnetic_order": "ferromagnetic", "kind_of_order_is_decided_in_this_method": true, "net_moment_μB_per_formula_unit": 5.26, "magnetisation_T": 0.34, "site_moments_μB": {"Rh": 1.21, "Pd1": 0.28, "Pd2": 0.39, "Pd3": 0.41, "Pt1": 0.37, "Pt2": 0.4}, "spin_polarisation_at_fermi_level_percent": -25, "with_spin_orbit": {"sizes_of_spin_moments_μB": {"Rh": 0.84, "Pd": {"from": 0.11, "to": 0.24}, "Pt": 0.2}, "net_spin_moment_μB_per_formula_unit": 2.87}, "without_it_on_the_same_k_points": {"sizes_of_spin_moments_μB": {"Rh": 1.22, "Pd": {"from": 0.28, "to": 0.41}, "Pt": 0.38}, "net_spin_moment_μB_per_formula_unit": 5.22}, "list_of_orders": [{"order": "parallel spins", "energy_meV_per_magnetic_atom": 0}, {"order": "spins opposed in none of the Rh–Rh pairs at 3.90 Å and 1/4 at 7.33 Å", "energy_meV_per_magnetic_atom": 41}, {"order": "spins opposed in none of the Rh–Rh pairs at 3.90 Å and half at 7.33 Å (0.9 μB on Rh)", "energy_meV_per_magnetic_atom": 79}, {"order": "spins opposed in none of the Rh–Rh pairs at 3.90 Å and all at 7.33 Å (0.9 μB on Rh)", "energy_meV_per_magnetic_atom": 82}, {"order": "spins opposed in all of the Rh–Rh pairs at 3.90 Å and half at 7.33 Å (0.3 μB on Rh)", "energy_meV_per_magnetic_atom": 101}]}, "ground_state": {"method": "r²SCAN", "program": "dft", "energy_above_hull_meV_per_atom": 9}, "notes_on_the_results": {"notes": ["By their coarse meshes of k-points, the list's energies can be several meV off.", "The polarisation is averaged over about 0.1 eV, and is negative since it favours the minority spin.", "This is the lowest state found from seven collinear starts. The list's distances and energies, per Rh, are from rougher runs with fewer k-points, on the structure relaxed from parallel spins. With the two compared states relaxed and with the full k-points, the best other state of short period (spins opposed in none of the pairs at 3.90 Å and half at 7.33 Å) lies 69 meV per Rh higher. Most of the moment lies outside the spheres of the atoms that count as magnetic, so these energies aren't couplings between those atoms' spins. An order that turns over less often, as with two layers up and two down, or unevenly, as with one spin in four, lies closer to parallel spins, at +39 meV per Rh with the full k-points, but isn't counted as the best other state. The list leaves out the state without moments, which lies at +101."]}}